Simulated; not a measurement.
{"formula": "Sc2Mo3O12", "space_group": "Pbcn", "property": "point defect", "of": {"defect": "Cl on O's site", "site": ["O", "8d", 0.1709, 0.3638, 0.2049]}, "method": {"name": "HSE06 supercell at one k-point, with the atoms held where r²SCAN left them after a search in PBEsol, and corrected for its size", "program": "VASP 6.6.1, with our DFT code for the band gap and the permittivities, and pydefect 0.10.1 for the correction", "known_error": "Twenty donors' levels were 0.13 eV from measured ones on average, but the eight deeper than 0.1 eV were 0.3 off and the worst 1.2."}, "notes": ["Only the nearest neighbours are listed, so longer bonds may be left out.", "In such a compound of Mo, HSE06's gap may be too wide as well as too narrow, and the levels' depths err with it.", "The remaining notes are on the crystal's structure and ground state.", "In a wide-gap oxide of Ti, V, Nb, Ta, Mo or W, the gap in r²SCAN is typically 0 to 15% below the measured edge of absorption, by our tests."], "caution": "Some of these results are doubtful; see the notes after them.", "values": {"host_band_gap_eV": 5.14, "stable_charges": [1, 0], "transition_levels": [{"charges": "+1/0", "above_valence_band_eV": 3.85, "below_conduction_band_eV": 1.29}]}, "structure": {"cell": {"a": 13.296, "b": 9.591, "c": 9.686}, "sites": [["Sc", "8d", 0.119, 0.2492, 0.0349], ["Mo", "4c", 0, 0.9753, 0.25], ["Mo", "8d", 0.1447, 0.3968, 0.3804], ["O", "8d", 0.0275, 0.3231, 0.4225], ["O", "8d", 0.0592, 0.13, 0.8749], ["O", "8d", 0.0909, 0.0824, 0.1706], ["O", "8d", 0.1402, 0.4216, 0.9074], ["O", "8d", 0.1709, 0.3638, 0.2049], ["O", "8d", 0.2386, 0.3226, 0.4859]], "relaxed_in": "r²SCAN", "starting_structure": "a calculated one from the Materials Project"}, "ground_state": {"method": "r²SCAN", "program": "our DFT code", "energy_above_hull_meV_per_atom": 0, "magnetic_order": "none"}, "notes_on_the_results": {"notes": ["Charges from +1 to −1 were calculated, in a supercell of 68 atoms whose images lie 9.6 Å apart. There, at one mean-value k-point, away from Γ, VASP relaxed 13 defect structures with PBEsol, and then, with r²SCAN, the best at each charge that the defect held. A relaxation stops, often at its first step in the second functional, once it is predicted to gain under 4 meV more in the first or 8 meV in the second, and that gain is counted. One that runs out of steps may have up to 50 meV left. The size correction (after Kumagai and Oba) uses a static permittivity of 8.4 to 9.1 by axis. Of three sites it is on the one that is lowest at a charge of +1, by 0.08 and 0.31 eV in PBEsol. Its other charges were started only there, and on another site its levels may differ. Of the six sites that O has, only three were calculated.", "VASP then ran HSE06 on three of the defect's structures and on the perfect cell, with the atoms held. Those are the states that were stable in r²SCAN or might become so, and the hybrid hasn't tested any other charge. The valence-band top is the perfect cell's highest level, moved by r²SCAN's step from its k-point to the true top, and the gap of 5.1 eV is HSE06's by our DFT code.", "As the Fermi level rises through the gap, the defect's charge goes from +1 to 0. (+1/0) lies 3.85 eV above the valence-band top and 1.29 eV below the conduction-band bottom. No negative state was found to be stable in the gap (though the crossing (0/−1) lies only 0.32 eV inside the conduction band).", "Counting from the valence-band top, the study from r²SCAN's energies, in the same gap, has (+1/0) at 3.92 eV; (0/−1) at 5.04 eV.", "At a charge of +1, it has 1 Mo at 2.26 Å and 1 Sc at 2.70 Å, where O had 1 Mo at 1.76 Å and 1 Sc at 2.10 Å, and lies 0.8 Å off the site. At a charge of 0, with one unpaired electron and 82% of the atoms' spin on one Mo, it has 1 Mo at 2.33 Å and 1 Sc at 2.64 Å, where O had 1 Mo at 1.76 Å and 1 Sc at 2.10 Å, and lies 0.8 Å off the site.", "At a charge of −1, HSE06 leaves a force of 1.3 eV/Å, net of any in the perfect cell, on an atom of a localised state that misses being stable by 0.32 eV, so that state might gain up to some tenths of an eV by relaxing."]}, "run_times": {"this_property": ["Our DFT code, r²SCAN single point (68 atoms, 8 k-points): 30 s on 4 vCPUs (Intel Xeon 6975P-C).", "Our DFT code, HSE06 single point with band energies (68 atoms, 4 k-points, bands at 4 k-points): 8.2 min on 32 vCPUs (AMD EPYC).", "Our DFT code, r²SCAN single point with band energies (68 atoms, 3×3×3 k-mesh, bands at 4 k-points): 43 s on 4 vCPUs (AMD EPYC 9R45).", "Our DFT code, r²SCAN DFPT Γ-point phonons, permittivity and Born charges with their ground state (68 atoms, 8 k-points, further k-points of its own for the field's response): 12 s on one H100 GPU.", "pydefect, finite-size charge corrections, 14 runs: 2 s each on 4 vCPUs (AMD EPYC), summing to 28 s.", "Its runs, timed or not, include those on the perfect crystal, and the semilocal search for the defect's structures."]}}